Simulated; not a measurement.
{"formula": "La4CuSn8", "space_group": "Pmm2", "property": "electric field gradients and quadrupole couplings", "method": {"name": "r²SCAN", "program": "dft", "known_error": "In our tests on 74 crystals, 83 quadrupole couplings of various elements lay typically 10% from the measured ones, and within 25% four times in five, though small ones can be far off."}, "notes": ["The gradients are for atoms at rest. Vzz is the tensor's principal value of largest size. A coupling is the size of eQVzz/h, for the isotope's tabulated quadrupole moment Q (Stone, IAEA, INDC(NDS)-0833, 2021). A site's number counts its element's sites in the structure's order.", "Spin–orbit coupling is left out, which can move the gradients at and beside Sn. In our tests it moved some heavy elements' by next to nothing, and Bi's in Bi₂Se₃ by over half."], "caution": "Some of these results are doubtful; see the notes after them.", "values": {"sites": {"La1": {"Vzz_1e21_V_per_m2": -4.21, "asymmetry": 0.69, "isotope": "139La", "quadrupole_coupling_size_MHz": 21.0, "highest_NQR_line_MHz": 4.26}, "La2": {"Vzz_1e21_V_per_m2": -2.61, "asymmetry": 0.24, "isotope": "139La", "quadrupole_coupling_size_MHz": 13.0, "highest_NQR_line_MHz": 2.77}, "La3": {"Vzz_1e21_V_per_m2": -2.48, "asymmetry": 0.31, "isotope": "139La", "quadrupole_coupling_size_MHz": 12.4, "highest_NQR_line_MHz": 2.62}, "La4": {"Vzz_1e21_V_per_m2": -2.99, "asymmetry": 0.57, "isotope": "139La", "quadrupole_coupling_size_MHz": 14.9, "highest_NQR_line_MHz": 3.09}, "Cu": {"Vzz_1e21_V_per_m2": 0.53, "asymmetry": 0.01, "Vzz_axis": "along b", "isotope": "63Cu", "quadrupole_coupling_size_MHz": 2.83, "highest_NQR_line_MHz": 1.41}, "Sn1": {"Vzz_1e21_V_per_m2": -23.7, "asymmetry": 0.09}, "Sn2": {"Vzz_1e21_V_per_m2": -9.7, "asymmetry": 0.24}, "Sn3": {"Vzz_1e21_V_per_m2": -16.0, "asymmetry": 0.71}, "Sn4": {"Vzz_1e21_V_per_m2": -23.7, "asymmetry": 0.46}, "Sn5": {"Vzz_1e21_V_per_m2": -18.9, "asymmetry": 0.39}, "Sn6": {"Vzz_1e21_V_per_m2": -23.5, "asymmetry": 0.73}, "Sn7": {"Vzz_1e21_V_per_m2": -14.6, "asymmetry": 0.59}, "Sn8": {"Vzz_1e21_V_per_m2": -24.7, "asymmetry": 0.08}}}, "structure": {"cell": {"a": 4.447, "b": 4.544, "c": 18.325}, "sites": [["La", "1a", 0, 0, 0], ["La", "1b", 0, 0.5, 0.4953], ["La", "1c", 0.5, 0, 0.209], ["La", "1d", 0.5, 0.5, 0.7063], ["Cu", "1a", 0, 0, 0.7827], ["Sn", "1a", 0, 0, 0.3558], ["Sn", "1a", 0, 0, 0.6435], ["Sn", "1b", 0, 0.5, 0.1584], ["Sn", "1b", 0, 0.5, 0.8605], ["Sn", "1c", 0.5, 0, 0.5436], ["Sn", "1c", 0.5, 0, 0.8598], ["Sn", "1d", 0.5, 0.5, 0.0562], ["Sn", "1d", 0.5, 0.5, 0.3487]], "relaxed_in": "r²SCAN", "starting_structure": "a calculated one from the Alexandria database"}, "ground_state": {"method": "r²SCAN", "program": "dft", "energy_above_hull_meV_per_atom": 15, "magnetic_order": "none"}, "notes_on_the_results": {"notes": ["At Cu, a coarser mesh of k-points changes the gradient by 18%.", "By Löwdin's projections, Cu's d orbitals hold 9.73 electrons, and dxy + dx²−y² − (dxz + dyz)/2 − dz² is +0.01, with z along the axis of Vzz. These counts move charge from anions to cations, so they compare only between sites with like neighbours, and to about 0.03 electron. A positive imbalance makes Vzz more positive, but uneven p orbitals, which aren't counted, often outweigh it.", "At La1, La2, La3, La4, Sn1, Sn2, Sn3, Sn4, Sn5, Sn6, Sn7 and Sn8, a coarser mesh of k-points may change the gradient by up to a quarter, or by 0.04 × 10²¹ V/m² where it is small."]}, "run_times": {"this_property": ["r²SCAN single point with electric field gradients, 2 runs (13 atoms): 22 s (252 k-points) and 40 s (504 k-points) on 16 vCPUs (AMD EPYC).", "r²SCAN single point (13 atoms, 252 k-points): 38 s on 16 vCPUs (AMD EPYC).", "Together these used 27 vCPU-minutes."]}}